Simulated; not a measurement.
{"formula": "YFeO3", "space_group": "Pnma", "property": "an insulator's band gap by Slater's half-occupation idea, a semilocal stand-in for GW", "method": {"name": "the DFT-1/2 method, starting from the crystal as relaxed in r²SCAN+U (U = 2.5 eV on Fe)", "program": "VASP 6.6.1; Quantum ESPRESSO 7.5 for the free atoms' tabulated potentials", "run_in": "PBEsol-1/2", "in_general": "Ferreira, Marques and Teles's method (2008) adds to PBEsol the change in an atom's potential on losing half an electron, cut off to give the widest gap. It is self-consistent, without spin–orbit coupling. Against Tran and Blaha's measured gaps (2017), ours average 0.3 eV too wide for 32 semiconductors (at worst 1.0), and too narrow for five wide-gap oxides (0.5), seven wide-gap halides (1.0), and copper(I) oxide and halides (0.9). Quantum ESPRESSO's atomic code gives that change in the potential, and VASP the levels. Our own scripts trim the change, add it to the PAW data, choose the shells and radii, and find the band edges.", "caveats": ["The method is poor for magnets. In our tests the gaps of Fe₂O₃, MnO and NiO lay 0.6, 1.6 and 3.3 eV under the measured ones, Cr₂O₃'s wasn't widened, and CoO's and EuO's stayed closed. Both spins have the same correction here, but Doumont, Tran and Blaha (2019) did little better on the first five with one that depends on the spin. It can also err the other way: ferromagnetic GdN got a least direct gap of 1.9 eV, for a measured optical gap of 0.9 (Trodahl et al., 2007).", "Its base functional and its rule for d shells were kept here partly because the alternatives overshot measured gaps further, and this crystal may have been among those compared."]}, "notes": ["The method is poor for magnets. In our tests the gaps of Fe₂O₃, MnO and NiO lay 0.6, 1.6 and 3.3 eV under the measured ones, Cr₂O₃'s wasn't widened, and CoO's and EuO's stayed closed. Both spins have the same correction here, but Doumont, Tran and Blaha (2019) did little better on the first five with one that depends on the spin. It can also err the other way: ferromagnetic GdN got a least direct gap of 1.9 eV, for a measured optical gap of 0.9 (Trodahl et al., 2007)."], "caution": "Some of these results are doubtful; see the notes after them.", "values": {"band_gap_in_PBEsol-1/2_in_eV": 1.67, "excess_of_the_least_direct_gap_over_the_band_gap_in_PBEsol-1/2_in_eV": 0}, "structure": {"cell": {"a": 5.601, "b": 7.629, "c": 5.285}, "sites": [["Y", "4c", 0.0687, 0.25, 0.4811], ["Fe", "4a", 0, 0, 0], ["O", "4c", 0.459, 0.25, 0.6127], ["O", "8d", 0.1958, 0.558, 0.6929]], "relaxed_in": "r²SCAN+U (U = 2.5 eV on Fe)", "starting_structure": "a measured one from the Crystallography Open Database"}, "notes_on_the_results": {"notes": ["Band gap in PBEsol-1/2, by VASP, on the structure and in the magnetic order that r²SCAN+U gave: 1.67 eV, direct, at the zone-boundary point k = (0, 0.5, 0.5). Here k is in the reciprocal axes of the conventional cell.", "In plain PBEsol, the valence top's projection on the atoms' orbitals is 50% Fe d and 45% O p. Half an electron was taken from O 2p.", "The radii were scanned on a coarser k-mesh, where plain PBEsol gives a gap of 0.53 eV. With O 2p's potential cut off at 1.32, 1.55 and 1.81 Å, the gap is 1.58, 1.67 and 1.46 eV, against 0.53 without it, so 1.50 Å was taken, at the peak of a curve through those. With Fe 3d's potential cut off at 0.48, 0.56 and 0.66 Å, the gap is 1.65, 1.61 and 1.53 eV, against 1.66 without it, so it was left out.", "With the correction, the projection is 58% Fe d and 38% O p at the valence top, and 92% Fe d at the conduction bottom. Both edges have much Fe d in them. The correction lowers all of a shell's orbitals alike, so the method is unreliable for such a gap.", "Band gap in r²SCAN+U itself, by our DFT code in the ground state: 2.69 eV, direct, at the zone-boundary point k = (0, 0.5, 0.5).", "Moments within atomic spheres in PBEsol-1/2: Fe 3.89 μB (r²SCAN+U has 3.94)."], "on_the_method": {"caveats": ["With the correction, the projection is 58% Fe d and 38% O p at the valence top, and 92% Fe d at the conduction bottom. Both edges have much Fe d in them. The correction lowers all of a shell's orbitals alike, so the method is unreliable for such a gap."]}}, "run_times": {"this_calculation": ["VASP, PBEsol-1/2 ground state and band-edge search, with the coarser runs that choose the correction (20 atoms, 36 k-points, spin-polarised): 78 min on 16 vCPUs (AMD EPYC)."]}}